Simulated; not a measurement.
{"formula": "SrCaAuBi", "space_group": "F-43m", "property": "electronic permittivity and Born charges", "method": {"name": "HSE06 perturbation theory, with the ions held, on the structure from r²SCAN+rVV10", "program": "dft", "known_error": "In our tests of HSE06 on 19 crystals without moments, the electronic permittivity was typically 2% from the measured one, and at worst 35% too low."}, "notes": ["The indices and the reflectance, at normal incidence, hold well below the gap and above the vibrations, and the polarisability is by Clausius and Mossotti's relation.", "The structure's stability wasn't tested in HSE06.", "The remaining notes are on the crystal's structure and ground state.", "The ground state's two gaps alone don't show whether spin–orbit coupling has inverted the bands.", "Without spin–orbit coupling, the gap in r²SCAN+rVV10 of a compound of Pb, Bi or Po can be far wider than the real one, as it is in PbTe and Bi₂Te₃.", "With spin–orbit coupling a gap in r²SCAN+rVV10 is usually too narrow, unless the bands are inverted, so it needn't be nearer the real one than the gap without."], "caution": "Some of these results are doubtful; see the notes after them.", "structure": {"cell": {"a": 7.726}, "sites": [["Sr", "4a", 0, 0, 0], ["Ca", "4b", 0.5, 0.5, 0.5], ["Au", "4c", 0.25, 0.25, 0.25], ["Bi", "4d", 0.75, 0.75, 0.75]], "relaxed_in": "r²SCAN+rVV10", "starting_structure": "a calculated one from the Alexandria database"}, "values": {"electronic_permittivity": 28.7, "refractive_index": 5.36, "principal_refractive_indices": [5.358, 5.358, 5.358], "birefringence": 0.0, "reflectance_below_the_gap": 0.47, "electronic_polarisability_Å3_per_formula_unit": 24.8, "electronic_permittivity_tensor": [[28.7, 0, 0], [0, 28.7, 0], [0, 0, 28.7]], "born_charges_e": [{"site": "Sr", "mean": 2.8}, {"site": "Ca", "mean": 2.82}, {"site": "Au", "mean": -0.81}, {"site": "Bi", "mean": -4.81}]}, "ground_state": {"method": "r²SCAN+rVV10", "program": "dft", "energy_above_hull_meV_per_atom": 54, "magnetic_order": "none"}, "notes_on_the_results": {"notes": ["Where the gap without exact exchange is narrow or closed, as it is here, HSE06's electronic permittivity can be far off.", "Spin–orbit coupling more than halves the gap in r²SCAN+rVV10, so these values, which leave it out, may be far off."]}, "run_times": {"this_property": ["HSE06 single point (4 atoms, 4×4×4 k-mesh): 7 s on 16 vCPUs (Intel Xeon).", "HSE06 DFPT permittivity and Born charges with their ground state (4 atoms, 4×4×4 k-mesh, 14×14×14 k-mesh for the field's response in a reduced basis, 20×20×20 k-mesh for the sum of the electric susceptibility, 3×3×3 k-mesh for the exact exchange in that response): 3.8 min on 16 vCPUs (AMD EPYC).", "Together these used 62 vCPU-minutes."]}}